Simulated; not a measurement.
{"formula": "Sr2CoScO5", "space_group": "P2_1", "property": "effective masses", "method": {"name": "r²SCAN+U without spin–orbit coupling or phonons, as the bare bands' conductivity masses, averaged over each edge's carriers at 300 K", "program": "The DFT code and BoltzTraP2 26.3.1"}, "notes": ["A carrier's mass is the harmonic mean over directions.", "The distance to the next band is the least at one k-point, among the states within 0.1 eV of the edge.", "The moments are held in their order, which a real crystal may have lost at 300 K. Another order, even of nearly the same energy, can halve or double a heavy mass.", "Values are capped at 50 mₑ. A heavier mass is only rough, and the interpolation's noise can make it far too light.", "These masses can depend strongly on the U, and with the same U two codes differed by a quarter in one of our tests. Real carriers in such a crystal may hop as small polarons, which are left out.", "The remaining notes are on the crystal's structure and ground state.", "In our tests on oxides, the gap in r²SCAN with a U missed measured ones by 0.5 eV on average, and was about as often too wide as too narrow.", "r²SCAN+U can choose the wrong magnetic order, or give one to a crystal that really has none.", "With a U, an order of the d orbitals can distort a crystal far more than it really does."], "caution": "Some of these results are doubtful; see the notes after them.", "values": {"electron_mass_mₑ": "over 50", "electron_masses_by_direction_mₑ": {"along b": 37, "at 27° from [101]": "over 50", "at 15° from [10−1]": "over 50"}, "electron_density_of_states_mass_mₑ": 22, "effective_density_of_conduction_states_at_300_K_per_cm3": 2.5e+21, "distance_to_the_next_conduction_band_of_its_spin_eV": 0.0, "hole_mass_mₑ": 10, "hole_masses_by_direction_mₑ": {"at 11° from the normal to the bc plane": 6.4, "at 11° from c": 11, "along b": 20}, "hole_density_of_states_mass_mₑ": 16, "effective_density_of_valence_states_at_300_K_per_cm3": 1.5e+21, "distance_to_the_next_valence_band_of_its_spin_eV": 0.0}, "structure": {"cell": {"a": 3.307, "b": 10.455, "c": 7.16, "beta": 103.15}, "sites": [["Sr", "2a", 0.1028, 0, 0.2191], ["Sr", "2a", 0.1411, 0.3681, 0.2814], ["Co", "2a", 0.4456, 0.2327, 0.9212], ["Sc", "2a", 0.218, 0.6587, 0.4202], ["O", "2a", 0.0509, 0.6444, 0.0983], ["O", "2a", 0.2837, 0.0287, 0.5736], ["O", "2a", 0.3148, 0.2898, 0.6422], ["O", "2a", 0.3584, 0.6794, 0.7076], ["O", "2a", 0.4869, 0.8918, 0.991]], "relaxed_in": "r²SCAN+U (U = 2.3 eV on Co)", "starting_structure": "a calculated one from the Alexandria database"}, "ground_state": {"method": "r²SCAN+U", "program": "dft", "energy_above_hull_meV_per_atom": 76, "magnetic_order": "antiferromagnetic"}, "notes_on_the_results": {"notes": ["Electrons: 36.8 mₑ along b, 130 at 27° from [101] and 340 at 15° from [10−1], with a harmonic mean of 79. Their density-of-states mass, with all bands and valleys, is 21.6 mₑ. At the edge's own wavevector, the next band of its spin lies 0.06 eV higher. Among the states within 0.1 eV of the edge, that vertical distance falls to zero.", "The magnetic cell is twice as large as the crystal's primitive cell. That folds the bands, so the next band can be the same one, brought from another wavevector.", "The remaining notes are on the crystal's structure and ground state.", "The crystal's relaxation began in space group Cmc2_1 with 18 atoms in the primitive cell, and didn't keep that symmetry."], "on_the_method": {"known_error": "We have no test on magnets or on bands as narrow as its electrons' and holes', whose masses depend strongly on the functional and the U, and whose real carriers often hop as small polarons."}}, "run_times": {"this_property": ["r²SCAN+U single point with band energies, 8 runs (36 atoms, 90 k-points, spin-polarised): from 30 s (bands at 1 k-point) to 4.9 min (bands at 276 k-points) on 16 vCPUs (AMD EPYC), summing to 24 min.", "BoltzTraP2, band interpolation and Boltzmann transport (36 atoms, 36 bands, 313 irreducible k-points): 8 s on 4 vCPUs (AMD EPYC).", "Together these used 6.4 vCPU-hours."]}}